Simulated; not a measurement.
{"formula": "BaSb2P", "space_group": "C2/m", "property": "spin–orbit splittings at the band edges", "method": {"name": "r²SCAN with spin–orbit coupling", "program": "dft", "known_error": "In our tests on 11 semiconductors with no atom heavier than tellurium, r²SCAN's split-off energies were typically 5% under the measured ones (in Carrier and Wei, arXiv:cond-mat/0403409), while its gaps are usually too narrow, and its spin splittings have had only one test against measurement (Sakano et al., arXiv:1205.3005)."}, "notes": ["The bands, and so the gap, were made self-consistent with spin–orbit coupling, with no atom moved.", "The crystal has an inversion, which with time reversal keeps every level twofold, so no band's spins are split.", "Coordinates of k are in the reciprocal axes of the conventional cell."], "caution": "The crystal's structure or ground state is in some doubt; see the notes after the results.", "structure": {"cell": {"a": 12.287, "b": 8.554, "c": 5.314, "beta": 113.68}, "sites": [["Ba", "4i", 0.1741, 0, 0.3378], ["Sb", "8j", 0.1016, 0.26, 0.7532], ["P", "4i", 0.4063, 0, 0.972]], "relaxed_in": "r²SCAN+rVV10", "starting_structure": "a calculated one from the Open Quantum Materials Database"}, "values": {"r²SCAN_gap_without_the_coupling_eV": 0.08, "r²SCAN_gap_with_the_coupling_eV": 0.08, "valence_top_at": "near k = (0.02, 0.01, 0.35)", "conduction_bottom_at": "near k = (0.16, 0, −0.03)", "valence_spin_splitting_meV": 0, "valence_spin_splitting_coefficient_α_eV_Å": 0, "conduction_spin_splitting_meV": 0, "conduction_spin_splitting_coefficient_α_eV_Å": 0}, "ground_state": {"method": "r²SCAN+rVV10", "program": "dft", "energy_above_hull_meV_per_atom": 100, "magnetic_order": "none"}, "notes_on_the_results": {"notes": ["Without the coupling, neither edge is a threefold level that lies clear of the other bands, so no split-off energy is given.", "The remaining notes are on the crystal's structure and ground state.", "In r²SCAN+rVV10, a gap as narrow as this crystal's is often half the real one, or less."]}, "run_times": {"this_property": ["r²SCAN single point, 2 runs (8 atoms): 12 s (36 k-points) and 24 s (150 k-points) on 4 vCPUs (Intel Xeon).", "r²SCAN single point (8 atoms, 360 k-points): 20 s on 16 vCPUs (Intel Xeon).", "r²SCAN single point with band energies (8 atoms, 96 k-points, bands at 172 k-points): 7 s on 16 vCPUs (AMD EPYC).", "r²SCAN single point with band energies, 2 runs (8 atoms, 96 k-points): 23 s (bands at 16 k-points) and 29 s (bands at 30 k-points) on 4 vCPUs (Intel Xeon).", "r²SCAN+SOC single point with band energies (8 atoms, 72 k-points, with a search for the band edges over many further k-points): 20 s on 16 vCPUs (Intel Xeon).", "Together these used 18 vCPU-minutes."]}}